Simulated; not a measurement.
{"formula": "CsRbCu2F8", "space_group": "I-4", "property": "effective masses", "method": {"name": "r²SCAN without spin–orbit coupling or phonons, as the bare bands' conductivity masses, averaged over each edge's carriers at 300 K", "program": "The DFT code and BoltzTraP2 26.3.1"}, "notes": ["A carrier's mass is the harmonic mean over directions.", "The distance to the next band is the least at one k-point, among the states within 0.1 eV of the edge.", "Spin–orbit coupling splits a degenerate valence top, and can make the holes' density-of-states mass lighter.", "Values are capped at 50 mₑ. A heavier mass is only rough, and the interpolation's noise can make it far too light.", "Coordinates of k are in the reciprocal axes of the conventional cell.", "The remaining notes are on the crystal's structure and ground state.", "In our tests on oxides and fluorides of Cu or Ag that is beyond divalent, the gap in r²SCAN was typically 45 to 65% narrower than HSE06's, which may itself be too wide."], "caution": "Some of these results are doubtful; see the notes after them.", "values": {"electron_mass_mₑ": 1.9, "electron_masses_by_direction_mₑ": {"in the ab plane": 1.3, "along c": "over 50"}, "electron_density_of_states_mass_mₑ": 3.5, "effective_density_of_conduction_states_at_300_K_per_cm3": 1.6e+20, "conduction_bottom_at": "zone-boundary point k = (0, 0, 1)", "distance_to_the_next_conduction_band_eV": 0.01, "hole_mass_mₑ": 35, "hole_masses_by_direction_mₑ": {"in the ab plane": 39, "along c": 29}, "hole_density_of_states_mass_mₑ": 37, "effective_density_of_valence_states_at_300_K_per_cm3": 5.6e+21, "valence_top_at": "zone-boundary point k = (0, 0, 1)", "distance_to_the_next_valence_band_eV": 0.0}, "structure": {"cell": {"a": 6.037, "c": 10.808}, "sites": [["Cs", "2a", 0, 0, 0], ["Rb", "2c", 0, 0.5, 0.25], ["Cu", "2b", 0, 0, 0.5], ["Cu", "2d", 0, 0.5, 0.75], ["F", "8g", 0.0038, 0.2897, 0.4929], ["F", "8g", 0.0791, 0.7792, 0.7526]], "relaxed_in": "r²SCAN", "starting_structure": "a calculated one from the Alexandria database"}, "ground_state": {"method": "r²SCAN", "program": "dft", "energy_above_hull_meV_per_atom": 57, "magnetic_order": "none"}, "notes_on_the_results": {"notes": ["Electrons, whose edge lies at the zone-boundary point k = (0, 0, 1): 1.31 mₑ in the ab plane and 61 along c, with a harmonic mean of 1.94. Their density-of-states mass, with all bands and valleys, is 3.51 mₑ. At the edge's own wavevector, the next band lies 0.05 eV higher. Among the states within 0.1 eV of the edge, that vertical distance falls to about 0.01 eV.", "Two bands meet at the valence top, to within 5 meV.", "The gap of these bands, 1.83 eV, is well under HSE06's with spin–orbit coupling, 3.90, but HSE06 can overstate the gaps of such compounds, so either may be the nearer."], "on_the_method": {"known_error": "We have no test on bands as narrow as its holes', whose masses depend strongly on the functional, and whose real carriers often hop as small polarons."}}, "run_times": {"this_property": ["r²SCAN single point with band energies, 2 runs (12 atoms, 4×4×4 k-mesh): 12 s (bands at 1 k-point) and 13 s (bands at 39 k-points) on 4 vCPUs (Intel Xeon).", "r²SCAN single point with band energies, 4 runs (12 atoms, 4×4×4 k-mesh): from 12 s (bands at 239 k-points) to 32 s (bands at 320 k-points) on 16 vCPUs (Intel Xeon), summing to 83 s.", "BoltzTraP2, band interpolation and Boltzmann transport (12 atoms, 9 bands, 481 irreducible k-points): 7 s on 4 vCPUs (AMD EPYC).", "Together these used 24 vCPU-minutes."]}}